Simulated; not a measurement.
{"formula": "Eu2ZnAl7", "space_group": "P4mm", "property": "relaxed structure and formation energy", "method": {"name": "r²SCAN", "program": "dft", "known_error": "On alloys and other crystals with few anions or none in our tests, it missed measured formation enthalpies by 0.05 eV per atom and volumes by 1.5% on average. Its competing phases and elements may have used any of our builds. Put on one zero, their energies agreed within 0.13 meV per atom in nine of ten, but about one magnetic run in fifty ended in another state."}, "notes": ["A learned potential took the relaxation's first steps, and DFT finished it. No distortion of lower symmetry was looked for, except any that an order of spins or orbitals brings, so the crystal may be unstable against one.", "The hull is built from a list of measured and predicted phases of these elements, in the same method. Most of those were relaxed by a learned potential and then loosely by DFT, which in a few left the potential's cell as it was.", "The states at the Fermi level are averaged over about 0.1 eV.", "A label such as Eu1 counts that element's sites, in the structure's order.", "Our list of phases has no other structure of this formula, so none was compared.", "r²SCAN puts Eu's filled 4f levels too high, which narrows the gap of a compound of divalent Eu or closes it, and its volume can be 5% too small.", "r²SCAN can choose the wrong magnetic order in a metal."], "structure": {"cell": {"a": 4.267, "c": 11.218}, "sites": [["Eu", "1a", 0, 0, 0], ["Eu", "1b", 0.5, 0.5, 0.5001], ["Zn", "1a", 0, 0, 0.3856], ["Al", "1a", 0, 0, 0.6054], ["Al", "1b", 0.5, 0.5, 0.1144], ["Al", "1b", 0.5, 0.5, 0.887], ["Al", "2c", 0.5, 0, 0.2559], ["Al", "2c", 0.5, 0, 0.7473]], "relaxed_in": "r²SCAN", "before_relaxation": {"source": "a guess, made by putting other elements into another crystal's structure, and relaxing or resizing it with learned potentials", "space_group": "P4mm", "cell": {"a": 4.286, "c": 11.107}, "sites": [["Eu", "1a", 0, 0, 0], ["Eu", "1b", 0.5, 0.5, 0.4976], ["Zn", "1a", 0, 0, 0.384], ["Al", "1a", 0, 0, 0.6061], ["Al", "1b", 0.5, 0.5, 0.1155], ["Al", "1b", 0.5, 0.5, 0.8864], ["Al", "2c", 0.5, 0, 0.2549], ["Al", "2c", 0.5, 0, 0.7474]]}}, "values": {"formation_energy_eV_per_atom": -0.356, "energy_above_hull_meV_per_atom": 0, "cohesive_energy_eV_per_atom": 3.45, "band_gap_eV": 0.0, "states_at_fermi_level_per_eV_per_atom": 0.25, "unenhanced_sommerfeld_coefficient_mJ_per_K2_per_mol_of_atoms": 0.59, "density_g_per_cm3": 4.54, "volume_Å3_per_atom": 20.42, "magnetic_order": "ferromagnetic", "kind_of_order_is_decided_in_this_method": true, "net_moment_μB_per_formula_unit": 13.95, "dimensions_of_bonding": 3, "is_polar": true, "nearest_neighbours_Å": {"Zn–Al": 2.47, "Al–Al": 2.55, "Eu–Al": 3.24}, "neighbours": {"Eu1": "16 Al at 3.27 to 3.58 Å", "Eu2": "12 Al (4 at 3.24, 4 at 3.47 and 4 at 3.50 Å) and 4 Zn at 3.28 Å", "Zn": "5 Al (1 at 2.47 and 4 at 2.58 Å) and 4 Eu at 3.28 Å", "Al1": "1 Zn at 2.47 Å, 4 Al at 2.66 Å and 4 Eu at 3.24 Å", "Al2 and Al3": "5 Al at 2.55 to 2.66 Å and 4 Eu at 3.27 to 3.28 Å", "Al4": "2 Zn at 2.58 Å, 6 Al (2 at 2.66 and 4 at 3.02 Å) and 4 Eu (2 at 3.47 and 2 at 3.58 Å) [distorted cuboctahedron]", "Al5": "8 Al (2 at 2.65, 2 at 2.66 and 4 at 3.02 Å) and 4 Eu (2 at 3.50 and 2 at 3.55 Å) [distorted cuboctahedron]"}, "lowest_mixture_of_other_formulas": [{"formula": "EuAl4", "space_group": "I4/mmm", "share_of_atoms": 0.5, "formation_energy_eV_per_atom": -0.314, "structure_is_from": "the Materials Project"}, {"formula": "EuZnAl3", "space_group": "I4mm", "share_of_atoms": 0.5, "formation_energy_eV_per_atom": -0.386, "structure_is_by_analogy": true}], "energy_above_that_mixture_meV_per_atom": -6}, "notes_on_the_results": {"notes": ["The formation energy is relative to distorted bcc Eu (antiferromagnetic in r²SCAN), hcp Zn and fcc Al.", "The relaxed crystal is itself among the listed phases, one built by analogy with a form of La₂CuAl₇.", "Its electrons could fill whole bands, but these overlap the next by at least 1.16 eV."]}, "run_times": {"relaxation_and_ground_state": ["The learned potential PET-OMat, first guess at the structure, which DFT may not use (10 atoms): 14 s on 4 vCPUs (AMD EPYC).", "r²SCAN single point, 5 runs (spin-polarised): from 16 s (10 atoms, 50 k-points) to 29 s (20 atoms, 72 k-points, light settings) on 4 vCPUs (Intel Xeon), summing to 1.8 min.", "r²SCAN single point, 9 runs (spin-polarised): from 13 s (20 atoms, 72 k-points, light settings) to 92 s (40 atoms, 128 k-points) on 16 vCPUs (Intel Xeon), summing to 4.8 min.", "r²SCAN relaxation (10 atoms, 196 k-points, spin-polarised, 5 steps): 20 s on 16 vCPUs (Intel Xeon).", "r²SCAN single point with band energies (10 atoms, 512 k-points, bands at 121 k-points, spin-polarised): 30 s on 16 vCPUs (Intel Xeon).", "Together these used 98 vCPU-minutes."]}}